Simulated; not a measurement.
{"formula": "SrCaMgSbAs", "space_group": "Cmc2_1", "property": "spontaneous polarisation and its reversal", "method": {"name": "r²SCAN+rVV10, with a search for a non-polar structure from which the Berry phase could be followed, at 0 K", "program": "The DFT code, with our own scripts for that search", "known_error": "In our tests on eight crystals a second program repeated the reference's energy within about 4 meV per atom, but those references all had sound paths to their crystals, and lay less than 200 meV per atom above them."}, "notes": ["The reference was relaxed with its symmetry held, and is given with its own axes, origin and order of sites.", "The values leave out spin–orbit coupling.", "The remaining notes are on the crystal's structure and ground state.", "The gap in r²SCAN+rVV10 is typically 20 to 30% too narrow, by our tests.", "With spin–orbit coupling a gap in r²SCAN+rVV10 is usually too narrow, so it needn't be nearer the real one than the gap without."], "caution": "Some of these results are doubtful; see the notes after them.", "values": {"spontaneous_polarisation_μC_per_cm2": null, "switching_barrier_upper_bound_meV_per_atom": null, "polar_well_depth_upper_bound_meV_per_atom": null, "ideal_switching_field_upper_bound_MV_per_cm": null, "reference_energy_above_the_crystal_meV_per_atom": 62.1, "reference_structure": {"space_group": "Cmcm", "cell": {"a": 4.675, "b": 17.403, "c": 6.882}, "sites": [["Sr", "4c", 0, 0.2035, 0.25], ["Ca", "4a", 0, 0, 0], ["Mg", "4c", 0, 0.4021, 0.25], ["Sb", "4c", 0, 0.5684, 0.25], ["As", "4c", 0, 0.8354, 0.25]]}}, "structure": {"cell": {"a": 4.494, "b": 17.094, "c": 7.605}, "sites": [["Sr", "4a", 0, 0.2106, 0], ["Ca", "4a", 0, 0.0344, 0.3557], ["Mg", "4a", 0, 0.4036, 0.1879], ["Sb", "4a", 0, 0.4348, 0.5639], ["As", "4a", 0, 0.1676, 0.5975]], "relaxed_in": "r²SCAN+rVV10", "starting_structure": "a calculated one from the Open Quantum Materials Database"}, "ground_state": {"method": "r²SCAN+rVV10", "program": "dft", "energy_above_hull_meV_per_atom": 0, "magnetic_order": "none"}, "notes_on_the_results": {"notes": ["No polarisation or barrier is given. The reference is a non-polar structure halfway to the reversed crystal, but it has no gap, or one under 0.15 eV, in r²SCAN+rVV10 (whose gaps are usually too narrow). Each atom is taken straight to a nearby place of its kind in the reversed copy, so routes on which a group turns far, and most on which layers slide, aren't tried.", "With no path to it, a reference this high says little of how firmly the crystal is polar, and no depth is given for the polar well.", "The search went on to far references, which take a large shear, or a shift of over 1.2 Å for some atom or 0.56 Å as a root mean square, but any that DFT was given couldn't be relaxed, or changed too far as it relaxed."]}, "run_times": {"this_property": ["r²SCAN+rVV10 relaxation (10 atoms, 45 k-points, 7 steps): 25 s on 4 vCPUs (AMD EPYC).", "r²SCAN+rVV10 relaxation, 7 runs (10 atoms): from 11 s (160 k-points, 4 steps) to 38 s (45 k-points, 29 steps) on 16 vCPUs (AMD EPYC), summing to 3.0 min.", "r²SCAN+rVV10 single point, 3 runs (10 atoms): from 12 s to 24 s (both of those: 360 k-points) on 16 vCPUs (AMD EPYC), summing to 50 s.", "The learned potential PET-OMat, screening of polarisation-switching paths (10 atoms, 2 paths): 14 s on 4 vCPUs (Intel Xeon).", "Together these used 65 vCPU-minutes."]}}